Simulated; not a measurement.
{"formula": "ZnInGaTeSe3", "space_group": "P1", "property": "effective masses", "method": {"name": "r²SCAN+rVV10 without spin–orbit coupling or phonons, as the bare bands' conductivity masses, averaged over each edge's carriers at 300 K", "program": "The DFT code and BoltzTraP2 26.3.1", "known_error": "In our tests against HSE06 with spin–orbit coupling, r²SCAN's mean masses were 8% off for the electrons of 12 semiconductors and 13% off for the holes of nine, which were mostly too light."}, "notes": ["A carrier's mass is the harmonic mean over directions.", "The distance to the next band is the least at one k-point, among the states within 0.1 eV of the edge.", "Spin–orbit coupling on its heavy atoms can change the masses markedly.", "The remaining notes are on the crystal's structure and ground state.", "The gap in r²SCAN+rVV10 is typically 20 to 30% too narrow, by our tests.", "With spin–orbit coupling a gap in r²SCAN+rVV10 is usually too narrow, so it needn't be nearer the real one than the gap without."], "structure": {"cell": {"a": 5.819, "b": 5.825, "c": 6.868, "alpha": 113.88, "beta": 113.79, "gamma": 91.3}, "sites": [["Zn", "1a", 0, 0, 0], ["In", "1a", 0.4861, 0.5177, 0.003], ["Ga", "1a", 0.2584, 0.7762, 0.5141], ["Te", "1a", 0.881, 0.3746, 0.2923], ["Se", "1a", 0.0983, 0.119, 0.7326], ["Se", "1a", 0.3785, 0.9175, 0.2747], ["Se", "1a", 0.6224, 0.6359, 0.7317]], "relaxed_in": "r²SCAN+rVV10", "starting_structure": "a calculated one from the Open Quantum Materials Database"}, "values": {"electron_mass_mₑ": 0.17, "electron_masses_by_direction_mₑ": {"at 26° from a": 0.15, "at 22° from b": 0.15, "at 13° from the normal to the ab plane": 0.24}, "electron_density_of_states_mass_mₑ": 0.17, "effective_density_of_conduction_states_at_300_K_per_cm3": 1.7e+18, "conduction_bottom_at": "Γ", "distance_to_the_next_conduction_band_eV": 1.13, "hole_mass_mₑ": 0.57, "hole_masses_by_direction_mₑ": {"at 27° from c": 0.24, "at 24° from the normal to the ac plane": 1.3, "at 34° from the normal to the bc plane": 3.3}, "hole_density_of_states_mass_mₑ": 1.0, "effective_density_of_valence_states_at_300_K_per_cm3": 2.7e+19, "valence_top_at": "Γ", "distance_to_the_next_valence_band_eV": 0.1}, "ground_state": {"method": "r²SCAN+rVV10", "program": "dft", "energy_above_hull_meV_per_atom": 19, "magnetic_order": "none"}, "run_times": {"this_property": ["r²SCAN+rVV10 single point with band energies, 5 runs (7 atoms, 4×4×4 k-mesh): from 21 s (bands at 148 k-points) to 30 s (bands at 320 k-points) on 16 vCPUs (AMD EPYC), summing to 2.1 min.", "BoltzTraP2, band interpolation and Boltzmann transport (7 atoms, 4 bands, 681 irreducible k-points): 11 s on 4 vCPUs (AMD EPYC).", "Together these used 34 vCPU-minutes."]}}